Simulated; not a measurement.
{"formula": "UPdIn", "space_group": "P-62m", "property": "altermagnetism and spin splitting", "method": {"name": "r²SCAN", "program": "dft", "known_error": "Its classing of a given order agreed with a second analysis for all 137 antiferromagnets in our tests, so it is as sure as the calculated order and structure."}, "notes": ["These values belong to the calculated collinear order, which may well not be the real one, and another order would have others.", "The values leave out spin–orbit coupling.", "The remaining notes are on the crystal's structure and ground state.", "A partly filled 5f shell has several states in r²SCAN, and a calculation can end in one that is up to 0.1 eV per atom above the lowest, with another gap and another ranking of the magnetic orders. In our tests, r²SCAN's volumes for metals with moments on uranium ran from 4% too small to 7% too large.", "The moments on uranium are the spins alone, without the orbital moment, which opposes the spin and is usually as large or larger. The real moments on uranium, and their order, may be quite different, and in many such metals they vanish.", "DFT can miss strong correlation in the 5f bands of uranium, so the real states at the Fermi level may be quite different.", "r²SCAN can give a metal moments that are too large, or that the real one lacks, and can choose the wrong order."], "caution": "The crystal's structure or ground state is in some doubt; see the notes after the results.", "values": {"is_altermagnet": false, "largest_spin_moment_within_a_sphere_μB": 2.52}, "measured": ["Measured: ordered moment 1.5 μB (ZrNiAl type, single crystal, for U, square-up +-++- structure below 8.5 K, neutron diffraction)."], "structure": {"cell": {"a": 7.533, "c": 4.12}, "sites": [["U", "3f", 0.4169, 0, 0], ["Pd", "1a", 0, 0, 0], ["Pd", "2d", "1/3", "2/3", 0.5], ["In", "3g", 0.7515, 0, 0.5]], "relaxed_in": "r²SCAN", "starting_structure": "a calculated one from the Materials Project"}, "ground_state": {"method": "r²SCAN", "program": "dft", "energy_above_hull_meV_per_atom": 0, "magnetic_order": "antiferromagnetic"}, "notes_on_the_results": {"notes": ["In the calculated order, spins are opposed in 2/3 of the U–U pairs at 3.92 Å and in all at 4.12 Å. The real crystal's pattern can be another.", "It isn't an altermagnet, since a translation takes one spin's atoms to the other's, which makes the two spins' bands the same at every k-point. None of the orders that were searched is one.", "The remaining notes are on the crystal's structure and ground state.", "In its magnetic order, a distortion shifts atoms by up to 0.01 Å, which is averaged out in the structure that is given.", "Spin–orbit coupling takes the ground state's density of states at the Fermi level from 0.73 to 0.88 per eV per atom. So large a change may come from a sharp peak, and is then unreliable."]}}